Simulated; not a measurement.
{"formula": "K6Co2O5", "space_group": "P4_2/mnm", "property": "infrared spectrum", "method": {"name": "r²SCAN+U (U = 2.3 eV on Co), from the harmonic vibrations at Γ and the Born charges, with those charges from Berry phases, and with the electronic permittivity in HSE06", "program": "dft", "known_error": "In our tests of r²SCAN on 200 measured infrared and Raman lines of 41 crystals, half of the frequencies were within 1.6% and nine in ten within 7%, soft ones worst, but no intensity was compared with a measurement; none of those tests was on a magnet."}, "notes": ["In our tests HSE06's electronic permittivity was 5% below the measured one in MnO, and 7 to 25% below PBEsol+U's in four oxides.", "By symmetry, the optical modes are 5A1g + 4B1g + 6B2g + 9Eg, seen in Raman spectra alone; 6A2u + 12Eu, seen in infrared spectra alone; and 2A1u + 3A2g + 6B1u + B2u, seen in neither.", "Only a few kinds of bond are examined in naming a mode's motion, so it may also stretch others.", "The magnetic order has less symmetry than the atoms, and the modes are averaged over its domains, so any splitting that it causes is left out.", "The lines are at their harmonic, transverse frequencies. Stability away from Γ wasn't calculated. Intensities are areas, averaged over directions and for a mole of the formula as it's written. A relative one has the largest as 100, and is null where symmetry forbids the line. Brackets give the direction of the field that is absorbed. Only the main shares of the kinetic energy are given.", "The remaining notes are on the crystal's structure and ground state.", "In our tests on oxides, the gap in r²SCAN with a U missed measured ones by 0.5 eV on average, and was about as often too wide as too narrow.", "r²SCAN+U can choose the wrong magnetic order, or give one to a crystal that really has none."], "caution": "Some of these results are doubtful; see the notes after them.", "values": {"infrared_active_lines": 18, "strongest_line_cm-1": 590, "its_intensity_km_per_mol": 1488, "total_intensity_km_per_mol": 5085, "highest_polar_longitudinal_frequency_cm-1": 684, "lines": [{"frequency_cm-1": 29, "symmetry": "Eu (⊥ c)", "relative_intensity": 2, "raman_active": false, "kinetic_energy": "O 79%, Co 15%", "motion": "bends Co₂O₅ groups"}, {"frequency_cm-1": 34, "symmetry": "Eg", "relative_intensity": null, "raman_active": true, "kinetic_energy": "K 63%, O 35%"}, {"frequency_cm-1": 53, "symmetry": "Eg", "relative_intensity": null, "raman_active": true, "kinetic_energy": "K 61%, Co 22%, O 17%"}, {"frequency_cm-1": 61, "symmetry": "B1g", "relative_intensity": null, "raman_active": true, "kinetic_energy": "K 87%"}, {"frequency_cm-1": 63, "symmetry": "A2u (∥ c)", "relative_intensity": 2, "raman_active": false, "kinetic_energy": "K 65%, Co 20%"}, {"frequency_cm-1": 64, "symmetry": "B1u", "relative_intensity": null, "raman_active": false, "kinetic_energy": "K 64%, Co 26%"}, {"frequency_cm-1": 66, "symmetry": "Eu (⊥ c)", "relative_intensity": 0, "raman_active": false, "kinetic_energy": "K 67%, Co 20%"}, {"frequency_cm-1": 69, "symmetry": "Eg", "relative_intensity": null, "raman_active": true, "kinetic_energy": "K 71%, Co 16%"}, {"frequency_cm-1": 85, "symmetry": "A1u", "relative_intensity": null, "raman_active": false, "kinetic_energy": "K 75%, O 25%"}, {"frequency_cm-1": 88, "symmetry": "A2g", "relative_intensity": null, "raman_active": false, "kinetic_energy": "K 82%, Co 18%"}, {"frequency_cm-1": 89, "symmetry": "Eu (⊥ c)", "relative_intensity": 4, "raman_active": false, "kinetic_energy": "K 89%"}, {"frequency_cm-1": 92, "symmetry": "B1g", "relative_intensity": null, "raman_active": true, "kinetic_energy": "Co 49%, K 43%"}, {"frequency_cm-1": 95, "symmetry": "Eu (⊥ c)", "relative_intensity": 7, "raman_active": false, "kinetic_energy": "K 92%"}, {"frequency_cm-1": 101, "symmetry": "A2u (∥ c)", "relative_intensity": 2, "raman_active": false, "kinetic_energy": "K 83%"}, {"frequency_cm-1": 102, "symmetry": "Eg", "relative_intensity": null, "raman_active": true, "kinetic_energy": "K 55%, Co 24%, O 21%"}, {"frequency_cm-1": 102, "symmetry": "B2g", "relative_intensity": null, "raman_active": true, "kinetic_energy": "K 94%"}, {"frequency_cm-1": 105, "symmetry": "B1u", "relative_intensity": null, "raman_active": false, "kinetic_energy": "K 42%, Co 40%, O 18%"}, {"frequency_cm-1": 114, "symmetry": "A1g", "relative_intensity": null, "raman_active": true, "kinetic_energy": "K 94%"}, {"frequency_cm-1": 115, "symmetry": "Eu (⊥ c)", "relative_intensity": 0, "raman_active": false, "kinetic_energy": "K 57%, O 24%, Co 19%"}, {"frequency_cm-1": 130, "symmetry": "B2g", "relative_intensity": null, "raman_active": true, "kinetic_energy": "K 98%"}, {"frequency_cm-1": 132, "symmetry": "Eg", "relative_intensity": null, "raman_active": true, "kinetic_energy": "K 54%, O 45%"}, {"frequency_cm-1": 143, "symmetry": "A2g", "relative_intensity": null, "raman_active": false, "kinetic_energy": "Co 73%", "motion": "turns Co₂O₅ groups"}, {"frequency_cm-1": 152, "symmetry": "B1g", "relative_intensity": null, "raman_active": true, "kinetic_energy": "K 63%, Co 27%"}, {"frequency_cm-1": 153, "symmetry": "B1u", "relative_intensity": null, "raman_active": false, "kinetic_energy": "K 74%, O 16%"}, {"frequency_cm-1": 153, "symmetry": "Eu (⊥ c)", "relative_intensity": 33, "raman_active": false, "kinetic_energy": "Co 42%, K 41%, O 18%"}, {"frequency_cm-1": 164, "symmetry": "Eg", "relative_intensity": null, "raman_active": true, "kinetic_energy": "K 65%, O 33%"}, {"frequency_cm-1": 173, "symmetry": "A1g", "relative_intensity": null, "raman_active": true, "kinetic_energy": "K 77%, Co 16%"}, {"frequency_cm-1": 176, "symmetry": "A1u", "relative_intensity": null, "raman_active": false, "kinetic_energy": "O 75%, K 25%", "motion": "bends Co₂O₅ groups"}, {"frequency_cm-1": 176, "symmetry": "Eu (⊥ c)", "relative_intensity": 1, "raman_active": false, "kinetic_energy": "K 83%"}, {"frequency_cm-1": 179, "symmetry": "A2u (∥ c)", "relative_intensity": 13, "raman_active": false, "kinetic_energy": "O 38%, K 37%, Co 25%"}, {"frequency_cm-1": 180, "symmetry": "B1u", "relative_intensity": null, "raman_active": false, "kinetic_energy": "O 95%", "motion": "bends Co₂O₅ groups"}, {"frequency_cm-1": 189, "symmetry": "A2u (∥ c)", "relative_intensity": 24, "raman_active": false, "kinetic_energy": "O 82%, K 16%", "motion": "bends Co₂O₅ groups"}, {"frequency_cm-1": 197, "symmetry": "Eg", "relative_intensity": null, "raman_active": true, "kinetic_energy": "K 51%, O 49%"}, {"frequency_cm-1": 197, "symmetry": "Eu (⊥ c)", "relative_intensity": 2, "raman_active": false, "kinetic_energy": "K 89%"}, {"frequency_cm-1": 198, "symmetry": "B2g", "relative_intensity": null, "raman_active": true, "kinetic_energy": "K 94%"}, {"frequency_cm-1": 207, "symmetry": "Eg", "relative_intensity": null, "raman_active": true, "kinetic_energy": "K 81%"}, {"frequency_cm-1": 214, "symmetry": "Eu (⊥ c)", "relative_intensity": 14, "raman_active": false, "kinetic_energy": "O 66%, Co 22%", "motion": "bends Co₂O₅ groups"}, {"frequency_cm-1": 221, "symmetry": "A1g", "relative_intensity": null, "raman_active": true, "kinetic_energy": "O 71%, K 17%", "motion": "bends Co₂O₅ groups"}, {"frequency_cm-1": 224, "symmetry": "B2u", "relative_intensity": null, "raman_active": false, "kinetic_energy": "O 100%", "motion": "bends Co₂O₅ groups"}, {"frequency_cm-1": 226, "symmetry": "B1g", "relative_intensity": null, "raman_active": true, "kinetic_energy": "O 69%, Co 24%", "motion": "bends Co₂O₅ groups"}, {"frequency_cm-1": 233, "symmetry": "B2g", "relative_intensity": null, "raman_active": true, "kinetic_energy": "Co 56%, O 40%", "motion": "stretches Co–O symmetrically"}, {"frequency_cm-1": 237, "symmetry": "Eu (⊥ c)", "relative_intensity": 21, "raman_active": false, "kinetic_energy": "O 74%, Co 16%", "motion": "bends Co₂O₅ groups"}, {"frequency_cm-1": 256, "symmetry": "A2u (∥ c)", "relative_intensity": 34, "raman_active": false, "kinetic_energy": "O 52%, K 44%"}, {"frequency_cm-1": 261, "symmetry": "A2g", "relative_intensity": null, "raman_active": false, "kinetic_energy": "O 87%", "motion": "bends Co₂O₅ groups"}, {"frequency_cm-1": 275, "symmetry": "A1g", "relative_intensity": null, "raman_active": true, "kinetic_energy": "Co 65%, O 23%", "motion": "stretches Co–O symmetrically"}, {"frequency_cm-1": 286, "symmetry": "B2g", "relative_intensity": null, "raman_active": true, "kinetic_energy": "O 57%, Co 35%", "motion": "bends Co₂O₅ groups"}, {"frequency_cm-1": 301, "symmetry": "B1u", "relative_intensity": null, "raman_active": false, "kinetic_energy": "O 80%, K 20%", "motion": "bends Co₂O₅ groups"}, {"frequency_cm-1": 553, "symmetry": "Eu (⊥ c)", "relative_intensity": 76, "raman_active": false, "kinetic_energy": "O 86%", "motion": "stretches Co–O"}, {"frequency_cm-1": 573, "symmetry": "Eg", "relative_intensity": null, "raman_active": true, "kinetic_energy": "O 80%, Co 20%", "motion": "stretches Co–O antisymmetrically"}, {"frequency_cm-1": 590, "symmetry": "A2u (∥ c)", "relative_intensity": 100, "raman_active": false, "kinetic_energy": "O 82%, Co 18%", "motion": "stretches Co–O antisymmetrically"}, {"frequency_cm-1": 624, "symmetry": "A1g", "relative_intensity": null, "raman_active": true, "kinetic_energy": "O 95%", "motion": "stretches Co–O symmetrically"}, {"frequency_cm-1": 645, "symmetry": "B2g", "relative_intensity": null, "raman_active": true, "kinetic_energy": "O 94%", "motion": "stretches Co–O symmetrically"}, {"frequency_cm-1": 650, "symmetry": "Eu (⊥ c)", "relative_intensity": 4, "raman_active": false, "kinetic_energy": "O 98%", "motion": "stretches Co–O antisymmetrically"}, {"frequency_cm-1": 657, "symmetry": "B1u", "relative_intensity": null, "raman_active": false, "kinetic_energy": "O 80%, Co 20%", "motion": "stretches Co–O antisymmetrically"}]}, "structure": {"cell": {"a": 6.545, "c": 11.919}, "sites": [["K", "4d", 0, 0.5, 0.25], ["K", "4e", 0, 0, 0.2182], ["K", "4f", 0.3204, 0.3204, 0], ["Co", "4g", 0.2076, 0.7924, 0], ["O", "2a", 0, 0, 0], ["O", "8j", 0.2094, 0.2094, 0.3617]], "relaxed_in": "r²SCAN+U (U = 2.3 eV on Co)", "starting_structure": "a measured one from the Crystallography Open Database"}, "ground_state": {"method": "r²SCAN+U", "program": "dft", "energy_above_hull_meV_per_atom": 0, "magnetic_order": "antiferromagnetic"}, "notes_on_the_results": {"notes": ["The Born charges, as means over directions and each element's atoms, are 1.12 for K, 1.47 for Co and −1.93 for O. A line's dipole needn't follow from the mean Born charges, since their principal values run from −0.65 to 3.13 for Co and from −3.13 to −0.72 for O.", "The polar mode at 29 cm⁻¹ is so soft that a small error in the forces would move it far.", "The lowest vibration at Γ, at 29 cm⁻¹, is too near zero to tell whether the crystal would distort."]}, "run_times": {"this_property": ["r²SCAN+U finite-difference Γ-point phonons with their ground state (26 atoms, 36 k-points, spin-polarised): 22 min on 16 vCPUs (AMD EPYC).", "r²SCAN+U single point with Berry-phase polarisation, 23 runs (26 atoms, 75 k-points, spin-polarised): 43 s to 1.8 min each on 16 vCPUs (AMD EPYC), summing to 28 min.", "HSE06 single point (26 atoms, 8 k-points, spin-polarised): 4.3 min on 16 vCPUs (AMD EPYC).", "HSE06 DFPT permittivity and Born charges with their ground state (26 atoms, 8 k-points, further k-points of its own for the field's response, spin-polarised): 7.7 min on 32 vCPUs (AMD EPYC).", "Together these used 18 vCPU-hours."]}}